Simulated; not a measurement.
{"formula": "Pd12Te", "space_group": "P-1", "property": "Bader charges", "method": {"name": "r²SCAN, with Bader's analysis of the density", "program": "our DFT code", "known_error": "In our tests on over 100 crystals, our DFT code's and VASP's mean charges of an element differed by 0.01 e in the median, and by about 0.3 e at most, in perchlorates, where our DFT code's match a calculation with all the electrons."}, "notes": ["Sites are numbered by element in the order of the structure's list, and are given only where an element's atoms differ by 0.05 e or more.", "A Bader charge is not an oxidation state: in a salt it's usually smaller, and in an alloy it also counts how the atoms share the space.", "Our own script averages the atoms' charges, and gives any maximum of the density on a bond between two like atoms of a non-metal or metalloid to those atoms.", "Electrons between the atoms, as in an electride, count as an atom's unless the density has a maximum there.", "The values leave out spin–orbit coupling."], "caution": "The crystal's structure or ground state is in some doubt; see the notes after the results.", "structure": {"cell": {"a": 4.828, "b": 7.47, "c": 11.839, "alpha": 100.77, "beta": 105.8, "gamma": 90.94}, "sites": [["Pd", "2i", 0.125, 0.0568, 0.3206], ["Pd", "2i", 0.0261, 0.8663, 0.9062], ["Pd", "2i", 0.1626, 0.7874, 0.1306], ["Pd", "2i", 0.0684, 0.5998, 0.7147], ["Pd", "2i", 0.3045, 0.7103, 0.359], ["Pd", "2i", 0.2145, 0.5203, 0.9435], ["Pd", "2i", 0.3563, 0.4388, 0.1694], ["Pd", "2i", 0.2669, 0.2518, 0.7569], ["Pd", "2i", 0.5183, 0.367, 0.4017], ["Pd", "2i", 0.4055, 0.1735, 0.9815], ["Pd", "2i", 0.2988, -0.0261, 0.5617], ["Pd", "2i", 0.5456, 0.0945, 0.2066], ["Te", "2i", 0.1335, 0.2963, 0.5261]], "relaxed_in": "r²SCAN", "starting_structure": "a calculated one from the Open Quantum Materials Database"}, "values": {"mean_charges_e": {"Pd": -0.04, "Te": 0.44}, "charges_of_unlike_sites_e": {"Pd1": -0.06, "Pd2": 0.0, "Pd3": -0.01, "Pd4": -0.05, "Pd5": -0.08, "Pd6": 0.0, "Pd7": -0.01, "Pd8": -0.06, "Pd9": -0.08, "Pd10": 0.0, "Pd11": -0.09, "Pd12": -0.02}, "mean_basin_volumes_Å3": {"Pd": 15.3, "Te": 18.2}}, "ground_state": {"method": "r²SCAN", "program": "our DFT code", "energy_above_hull_meV_per_atom": 17, "magnetic_order": "ferromagnetic", "kind_of_order_is_decided_in_this_method": false}, "notes_on_the_results": {"notes": ["The remaining notes are on the crystal's structure and ground state.", "The crystal's relaxation moved far from the starting structure.", "The magnetic order is undecided, since the lowest states are too close to rank with confidence. DFT often gives a metal weak moments that the real one lacks, so this one's may not be real."]}, "run_times": {"this_property": ["Our DFT code, r²SCAN single point with Bader charges (26 atoms, 240 k-points, spin-polarised): 6.6 min on 16 vCPUs (Intel Xeon)."]}}